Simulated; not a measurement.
{"formula": "BaLa2FeN4", "space_group": "Cmcm", "property": "magnetic moments under pressure", "method": {"name": "r²SCAN, from cells of slightly less and more volume with the shape and atoms relaxed, at 0 K", "program": "dft", "known_error": "In our tests of r²SCAN on three strongly magnetic metals, the net moment's fall with pressure was within 12% of the measured one in two of them, but three times too small in YFe₂, and in 29 crystals whose d ln m/d ln V was 1 or more, another meta-GGA found no magnetic order in half, and typically differed by a factor of two in the rest."}, "notes": ["The remaining notes are on the crystal's structure and ground state.", "r²SCAN can give a metal moments that are too large, or that the real one lacks, and can choose the wrong order."], "caution": "The crystal's structure or ground state is in some doubt; see the notes after the results.", "values": {"log_moment_slope_with_log_volume": 0.52, "hydrostatic_bulk_modulus_GPa": 98.3}, "structure": {"cell": {"a": 3.634, "b": 12.585, "c": 12.406}, "sites": [["Ba", "4c", 0, 0.102, 0.25], ["La", "8f", 0, 0.369, 0.045], ["Fe", "4c", 0, 0.8168, 0.25], ["N", "4a", 0, 0, 0], ["N", "4c", 0, 0.3781, 0.25], ["N", "8f", 0, 0.2594, 0.6258]], "relaxed_in": "r²SCAN", "starting_structure": "a calculated one from the Alexandria database"}, "ground_state": {"method": "r²SCAN", "program": "dft", "energy_above_hull_meV_per_atom": 86, "magnetic_order": "antiferromagnetic"}, "notes_on_the_results": {"notes": ["With 2% less and more volume (steps of 0.02 in ln V), and the shape and atoms relaxed, in the same magnetic order, the pressure changes by +2.06 and −1.87 GPa, which is a bulk modulus of 98.3 GPa. Each 1% of volume changes a by 0.33%, b by 0.43% and c by 0.24%.", "The integral of the spin density's size, which is 0.45 μB per atom, changes by −1.07% when squeezed and by +1.02% when stretched, so d ln m/d ln V is 0.52.", "The remaining notes are on the crystal's structure and ground state.", "The ground state's bands, in r²SCAN, touch or overlap only slightly, and that functional can close a real gap."]}, "run_times": {"this_property": ["r²SCAN relaxation in a fixed cell, 7 runs (32 atoms, 168 k-points, spin-polarised): from 2.4 min (1 step) to 4.3 min (5 steps) on 16 vCPUs (Intel Xeon), summing to 22 min."]}}